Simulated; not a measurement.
{"formula": "Y2SnSe", "space_group": "I4_1/amd", "property": "Bader charges", "method": {"name": "r²SCAN+rVV10, with Bader's analysis of the density", "program": "our DFT code", "known_error": "In our tests on over 100 crystals, our DFT code's and VASP's mean charges of an element differed by 0.01 e in the median, and by about 0.3 e at most, in perchlorates, where our DFT code's match a calculation with all the electrons."}, "notes": ["A Bader charge is not an oxidation state: in a salt it's usually smaller, and in an alloy it also counts how the atoms share the space.", "Our own script averages the atoms' charges, and gives any maximum of the density on a bond between two like atoms of a non-metal or metalloid to those atoms.", "Electrons between the atoms, as in an electride, count as an atom's unless the density has a maximum there.", "The values leave out spin–orbit coupling."], "structure": {"origin_choice": 2, "cell": {"a": 6.006, "c": 11.974}, "sites": [["Y", "8e", 0, 0.25, 0.1285], ["Sn", "4a", 0, 0.75, 0.125], ["Se", "4b", 0, 0.25, 0.375]], "relaxed_in": "r²SCAN+rVV10", "starting_structure": "a calculated one from the Alexandria database"}, "values": {"mean_charges_e": {"Y": 1.71, "Sn": -1.91, "Se": -1.51}, "mean_basin_volumes_Å3": {"Y": 16.8, "Sn": 40.9, "Se": 33.5}}, "ground_state": {"method": "r²SCAN+rVV10", "program": "our DFT code", "energy_above_hull_meV_per_atom": 2, "magnetic_order": "none"}, "run_times": {"this_property": ["Our DFT code, r²SCAN+rVV10 single point with Bader charges (8 atoms, 432 k-points): 25 s on 4 vCPUs (AMD EPYC)."]}}